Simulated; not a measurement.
{"formula": "TaBr5", "space_group": "C2/m", "property": "Bader charges", "method": {"name": "r²SCAN+rVV10, with Bader's analysis of the density", "program": "our DFT code", "known_error": "In our tests on over 100 crystals, our DFT code's and VASP's mean charges of an element differed by 0.01 e in the median, and by about 0.3 e at most, in perchlorates, where our DFT code's match a calculation with all the electrons."}, "notes": ["Sites are numbered by element in the order of the structure's list, and are given only where an element's atoms differ by 0.05 e or more.", "A Bader charge is not an oxidation state: in a salt it's usually smaller, and in an alloy it also counts how the atoms share the space.", "Our own script averages the atoms' charges, and gives any maximum of the density on a bond between two like atoms of a non-metal or metalloid to those atoms.", "The values leave out spin–orbit coupling.", "The remaining notes are on the crystal's structure and ground state.", "In a crystal of molecules, the gap in r²SCAN+rVV10 was typically 35 to 45% narrower than by G₀W₀ in our tests."], "structure": {"cell": {"a": 19.376, "b": 18.675, "c": 6.13, "beta": 90.54}, "sites": [["Ta", "4g", 0, 0.1107, 0], ["Ta", "8j", 0.1668, 0.3893, 0.4869], ["Br", "4i", 0.0525, 0, 0.2326], ["Br", "4i", 0.2808, 0, 0.7426], ["Br", "4i", 0.3857, 0, 0.2843], ["Br", "8j", 0.056, 0.1934, 0.248], ["Br", "8j", 0.0635, 0.4013, 0.2499], ["Br", "8j", 0.1033, 0.0984, 0.7692], ["Br", "8j", 0.1109, 0.307, 0.7332], ["Br", "8j", 0.2228, 0.3068, 0.2417], ["Br", "8j", 0.2297, 0.0984, 0.2765]], "relaxed_in": "r²SCAN+rVV10", "starting_structure": "a measured one from the Crystallography Open Database"}, "values": {"mean_charges_e": {"Ta": 2.28, "Br": -0.46}, "charges_of_unlike_sites_e": {"Br1": -0.53, "Br2": -0.53, "Br3": -0.53, "Br4": -0.41, "Br5": -0.46, "Br6": -0.46, "Br7": -0.41, "Br8": -0.41, "Br9": -0.46}, "mean_basin_volumes_Å3": {"Ta": 12.3, "Br": 34.5}}, "ground_state": {"method": "r²SCAN+rVV10", "program": "our DFT code", "energy_above_hull_meV_per_atom": 0, "magnetic_order": "none"}, "run_times": {"this_property": ["Our DFT code, r²SCAN+rVV10 single point with Bader charges (36 atoms, 40 k-points): 36 s on 16 vCPUs (Intel Xeon)."]}}